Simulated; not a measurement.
{"step": "a step that breaks O72–H264, O94–Hf178, Hf178–H264 and Hf179–O198 and forms Ga3–O67, O72–Hf178, O119–Hf171, Hf164–O233, Hf171–O227, Hf181–O251 and O255–H264, which the search gave in place of O–H → H on another O, sought towards the channel's middle, in a cell of charge +1", "site": "one of the stack's own O atoms", "place": "5.5 Å into the amorphous HfO₂ from interface 2, amorphous InGaZn₄O₇ over amorphous HfO₂", "stack": "amorphous HfO₂ on amorphous InGaZn₄O₇", "model": "The clean cell has 263 atoms and is 11.0 × 11.0 Å in the plane. It repeats 14 Å of amorphous InGaZn₄O₇ and 12 Å of amorphous HfO₂, with no vacuum. The periodic stack has 14 Å of amorphous InGaZn₄O₇ and 12 Å of amorphous HfO₂, with two abrupt interfaces and no hydrogen. Both glasses were melted and quenched together, with walls to keep their cations from mixing, on the learned potential NEP89, and then annealed on the learned potential PET-MAD, while a restraint kept the layers from polarising along the normal. This one was chosen from 10 that r²SCAN relaxed, by their energies, gaps, built-in fields and odd coordinations. r²SCAN aged it by keeping whichever of 560 local disturbances lowered it, and relaxed its atoms and its period at a fixed area. It is one model of many possible local structures.", "method": "Plane-wave PAW DFT in our DFT code, with waves that fade out about a cutoff of 510 eV and end at 561, the one k-point (¼, ¼, ¼) and 0.01 eV of Gaussian smearing. A model of springs sketched routes for this step, with its possible partners and the sides from which they meet. PET-MAD and another learned potential followed those, and proposed 5 routes. The meta-GGA r²SCAN took a single point at each one's top, and relaxed the ends of each, with all atoms free in a fixed lattice. It ran a climbing-image nudged elastic band of five inner images on 1 of them. The screened hybrid HSE06 then relaxed that route's ends and band again. The values in the double range-separated hybrid HISS are single points on HSE06's structures. A charge's periodic images are removed by this study's own solution of Komsa and Pasquarello's model for layered dielectrics. A band edge is the bulk's in the same functional, lined up by the potential in its layer. Every functional's start, top and end were solved with a search for lower electronic states. This is one step at one site of one model, and another mechanism can be lower. The energies have no vibrations, tunnelling or temperature.", "known_errors": "Against 10 measured activation energies of H₂'s reaction with dangling bonds and of the H's loss, with zero-point terms, HSE06 was 0.35 eV off on average (16% of their size). That missed our marks, but beat predicting no change between like cases. The others' mean misses were: HISS 0.36 eV (17%), r²SCAN 0.39 eV (18%). At the Si and Ge of a channel, its barriers counted from H₂ in the gas were on average 0.33 eV too low (21%), and its energies to free an H atom 0.48 eV too high (18%). Some of the measured barriers count from H₂ dissolved in the oxide, which could move that first error by 0.1 eV (6%) either way. Those are all in Si, SiGe, SiC or SiO₂, and no other material's, passivant's or step's energy was checked. In 162 cases drawn at random, a wider search from another seed found a top over 0.1 eV lower in r²SCAN for 11, by up to 1.05 eV (65% of its barrier). In 124 cases, VASP's r²SCAN barrier on the same structures differed by 0.01 eV on average (0.9%).", "notes": ["The path was begun for the named step, so a more direct one between these ends can be much lower.", "In HSE06 and r²SCAN the step between the relaxed ends differs from its name, as O255–H264 also forms and O224–H264 is parted at both ends.", "In HSE06 the program warned that an end may lie above its minimum, which would make the barrier from it too low.", "The two paths differ in whether Ga3–O67 changes, so some of the functionals' spread may come from that.", "An H lies between its bonds at only one of HSE06's and r²SCAN's tops. So r²SCAN's zero-point terms may not suit the hybrids' barriers, and neither the hybrids' rates nor an isotope ratio is given."], "conventions": "The reaction energy is the end's less the start's. Each is this route's own local minimum, with the reactants or the products side by side, and their lowest form can lie well under it. Atoms keep their numbers in the clean stack, but for added ones and the site's own H, which follow those, and z runs across the layers. Each near atom is given in one periodic image, so a bond may cross the cell's edge. An IAO charge is an atom's charge in our DFT code's intrinsic atomic orbitals. This thin cell's gap is wider than the bulk's, so it can hold a carrier on atoms that it would leave in a thick layer.", "bonds_in_HSE06": {"broken": ["O72–H264", "O94–Hf178", "Hf178–H264", "Hf179–O198"], "formed": ["Ga3–O67", "O72–Hf178", "O119–Hf171", "Hf164–O233", "Hf171–O227", "Hf181–O251", "O255–H264"]}, "barrier_eV": {"HSE06": 0.23, "HISS": 0.28, "r²SCAN": 0.37}, "reverse_barrier_eV": {"HSE06": 1.58, "HISS": 1.62, "r²SCAN": 1.7}, "reaction_energy_eV": {"HSE06": -1.35, "HISS": -1.35, "r²SCAN": -1.32}, "agreement_of_the_functionals": {"spread_of_the_barrier": "0.14 eV, or 61% of HSE06's barrier", "all_give_the_reaction_energy_one_sign": true}, "paths": {"HSE06": {"distance_along_it_angstrom": [0.0, 1.79, 3.94, 5.49, 7.13, 8.82, 10.36], "uncorrected_energy_eV": [0.0, 0.07, 0.26, 0.0, -0.4, -1.16, -1.35], "lengths_angstrom": {"Ga3–O67": [2.67, 2.31, 2.24, 2.24, 2.31, 2.26, 2.26], "O72–Hf178": [2.7, 2.82, 3.02, 2.71, 2.34, 2.31, 2.3], "O72–H264": [1.02, 1.01, 1.17, 2.38, 3.43, 4.52, 5.29], "O94–Hf178": [2.32, 2.23, 2.11, 2.29, 2.8, 3.01, 3.02], "O119–Hf171": [2.94, 2.69, 2.41, 2.67, 2.59, 2.41, 2.42], "Hf164–O233": [3.03, 3.08, 2.54, 2.68, 2.64, 2.55, 2.45], "Hf171–O227": [3.14, 3.05, 2.72, 3.01, 2.96, 2.73, 2.76], "Hf178–H264": [2.3, 2.32, 2.38, 2.92, 3.26, 4.33, 4.86], "Hf179–O198": [2.49, 3.11, 3.4, 3.3, 3.07, 3.14, 3.11], "Hf181–O251": [2.91, 3.04, 3.25, 2.98, 2.35, 2.24, 2.24], "O224–H264": [2.47, 2.43, 1.22, 0.97, 1.09, 2.47, 3.04], "O255–H264": [5.06, 5.0, 3.64, 2.56, 1.35, 0.97, 0.97]}}, "r²SCAN": {"distance_along_it_angstrom": [0.0, 2.11, 3.55, 5.19, 6.81, 7.82, 9.7], "uncorrected_energy_eV": [0.0, 0.37, 0.3, -0.05, -0.43, -0.91, -1.33], "lengths_angstrom": {"O72–Hf178": [2.7, 2.99, 3.03, 2.58, 2.32, 2.31, 2.3], "O72–H264": [1.03, 0.98, 1.28, 2.45, 3.5, 4.04, 5.31], "O94–Hf178": [2.34, 2.15, 2.12, 2.37, 2.86, 3.01, 3.0], "O119–Hf171": [2.91, 2.49, 2.42, 2.74, 2.56, 2.41, 2.44], "Hf164–O233": [3.02, 2.66, 2.55, 2.67, 2.59, 2.54, 2.45], "Hf171–O227": [3.14, 2.84, 2.73, 3.05, 2.92, 2.71, 2.77], "Hf178–H264": [2.29, 2.43, 2.36, 2.94, 3.32, 3.92, 4.89], "Hf179–O198": [2.53, 3.31, 3.39, 3.26, 3.03, 3.09, 3.06], "Hf181–O251": [2.88, 3.19, 3.23, 2.88, 2.31, 2.27, 2.28], "O224–H264": [2.47, 1.73, 1.13, 0.97, 1.15, 1.9, 3.07], "O255–H264": [5.07, 4.17, 3.57, 2.52, 1.28, 0.97, 0.97]}}}, "hydrogen's_vibrations_in_r²SCAN": {"moving_atoms_with_all_others_held": ["H264"], "harmonic_modes_per_cm": {"start": [1041, 1442, 2314], "top": [629, 959, 3232], "end": [378, 833, 3548]}, "note": "The top's unstable mode needs atoms that are held here, so it isn't among these, and the top's zero-point term keeps a mode too many.", "zero_point_energy_to_add_eV": {"barrier": {"H": 0.001, "D": 0.001}, "reverse_barrier": {"H": 0.004, "D": 0.003}, "reaction_energy": {"H": -0.002, "D": -0.002}}}, "rates": {"about": "Estimates as (kT/h) exp(−barrier/kT), with any zero-point term above, and with no entropy or tunnelling. They are for atoms that already lie as at that end, so the supply of a reactant isn't in them. A barrier under 0.15 eV has none, nor has a path with no top between its ends, or an end that is held or that lies over a dip. The isotope ratio is from the harmonic partition functions of the modes above. An error of 0.1 eV is a factor of 18 at 125 °C, and of 6 at 400 °C.", "forward at 125 °C": {"log10_per_second": {"r²SCAN": 8.2}}, "forward at 400 °C": {"log10_per_second": {"r²SCAN": 10.4}}, "reverse at 125 °C": {"log10_per_second": {"r²SCAN": -8.7}}, "reverse at 400 °C": {"log10_per_second": {"r²SCAN": 0.4}}}, "electrons_in_HSE06": {"gap of amorphous InGaZn₄O₇, eV": 2.47, "start": {"iao_charges": {"H264": 0.36, "O72": -0.73, "O224": -0.81}}, "top": {"iao_charges": {"H264": 0.35, "O72": -0.76, "O224": -0.79}}, "end": {"iao_charges": {"H264": 0.38, "O72": -0.76, "O224": -0.8}}}, "ends_in_HSE06": {"start": [{"atom": "H264", "bonds_angstrom": {"O72": 1.021, "Hf178": 2.299}, "bond_angles_degrees": [102.1]}, {"atom": "O72", "bonds_angstrom": {"H264": 1.021, "Hf181": 2.137, "Hf164": 2.213, "Hf146": 2.239}, "bond_angles_degrees": [88.1, 105.9, 107.3, 114.0, 117.9, 122.2]}, {"atom": "O224", "bonds_angstrom": {"Hf178": 2.123, "Hf147": 2.171, "Hf153": 2.299, "Hf146": 2.364}, "bond_angles_degrees": [96.8, 97.0, 99.1, 102.3, 119.4, 135.0]}], "end": [{"atom": "H264", "bonds_angstrom": {"O255": 0.966}}, {"atom": "O72", "bonds_angstrom": {"Hf146": 2.104, "Hf181": 2.104, "Hf164": 2.152, "Hf178": 2.296}, "bond_angles_degrees": [97.8, 102.7, 104.6, 106.4, 112.6, 132.3]}, {"atom": "O224", "bonds_angstrom": {"Hf178": 2.117, "Hf147": 2.135, "Hf153": 2.215, "Hf146": 2.59}, "bond_angles_degrees": [93.3, 98.5, 98.9, 102.8, 115.7, 139.4]}]}, "near_atoms_in_HSE06_angstrom": {"start": {"H264": [0.3, 0.02, -1.33], "O72": [0.07, -0.94, -1.07], "O224": [0.11, 0.74, 1.02], "O184": [-1.81, 0.71, -1.14], "Hf146": [-0.74, -1.46, 0.95], "Hf178": [2.01, 0.52, 0.11], "O194": [0.85, 1.44, -1.42], "Hf153": [-0.78, 2.33, -0.38], "Hf164": [-1.65, -0.84, -2.46], "O258": [2.68, -0.93, -1.23], "Hf181": [1.49, -2.47, -1.54], "O237": [1.75, -1.57, 1.11], "O211": [-2.42, -0.47, 1.53], "O229": [2.68, 0.6, 2.01], "O135": [-2.4, -1.91, -0.73], "Hf147": [0.72, 2.11, 2.6], "O212": [0.27, -3.31, 0.01], "O255": [-1.23, 1.76, 3.17], "O94": [1.94, 2.7, 0.91], "Hf179": [2.12, -0.95, 3.25], "O77": [-0.67, 0.58, -3.61], "O233": [0.86, -2.29, -3.35], "O69": [-0.45, 3.56, 1.23], "O242": [1.04, 0.59, 4.13], "Hf151": [-3.0, 1.11, 2.66], "O251": [0.42, -4.85, -2.84], "Hf171": [3.12, 4.2, 1.13], "O119": [3.83, -3.96, 1.36], "O198": [2.15, -1.35, 5.71], "O227": [-5.04, 5.49, 0.7], "Ga3": [3.94, -4.23, 9.06], "O67": [2.51, -5.37, 11.01]}, "top, those over 0.1 Å from the start": {"H264": [0.0, 0.0, 0.0], "O72": [-0.06, -0.95, -0.69], "O224": [0.17, 0.91, 0.8], "Hf146": [-1.11, -1.89, 0.87], "Hf178": [2.09, 1.11, -0.18], "O194": [0.82, 1.78, -1.57], "Hf153": [-0.82, 2.43, -0.48], "Hf164": [-1.42, -0.77, -2.4], "O258": [2.65, -0.63, -1.12], "Hf181": [1.53, -2.25, -1.21], "O237": [2.02, -1.96, 0.97], "O211": [-2.54, -0.69, 1.62], "O229": [2.6, 0.56, 1.75], "O135": [-2.54, -1.95, -0.69], "O212": [0.2, -3.48, 0.06], "O255": [-1.2, 1.58, 3.05], "O94": [2.1, 2.89, 0.95], "Hf179": [2.07, -1.07, 2.86], "O233": [0.7, -2.02, -3.06], "O242": [1.05, 0.34, 3.98], "Hf151": [-3.01, 1.0, 2.65], "Hf171": [3.37, 4.39, 1.12], "O119": [3.79, -4.26, 1.38], "O198": [2.08, -1.53, 6.23], "O227": [-5.14, 5.39, 0.74], "Ga3": [3.87, -4.42, 9.21], "O67": [2.65, -5.35, 10.84]}, "end, those over 0.1 Å from the start": {"H264": [-0.79, 0.99, 3.85], "O72": [0.12, -1.07, -0.93], "Hf146": [-0.9, -1.56, 0.85], "Hf178": [1.83, 0.27, -0.18], "O194": [0.88, 1.59, -1.46], "Hf164": [-1.39, -0.8, -2.44], "O258": [2.64, -1.12, -1.44], "Hf181": [1.31, -2.66, -1.64], "O237": [1.91, -1.66, 1.02], "O229": [2.57, 0.65, 1.79], "Hf147": [0.94, 2.17, 2.4], "O212": [0.19, -3.41, 0.09], "O255": [-1.22, 1.56, 3.2], "O94": [2.14, 3.02, 1.05], "Hf179": [2.08, -0.94, 3.0], "O77": [-0.6, 0.64, -3.69], "O233": [0.55, -2.0, -3.34], "O242": [1.01, 0.49, 4.06], "Hf151": [-3.15, 1.08, 2.61], "O251": [0.58, -4.54, -2.61], "Hf171": [3.4, 4.44, 1.15], "O119": [3.79, -4.18, 1.35], "O198": [2.15, -1.43, 6.07], "Ga3": [3.88, -4.37, 9.19], "O67": [2.65, -5.31, 10.84]}}, "other_routes_in_r²SCAN": ["Its start relaxed to the end's bonds, or most of the way.", "Its end relaxed to quite another structure."], "run_times": ["r²SCAN relaxation in our DFT code (263 atoms): 108 s on 16 vCPUs (AMD EPYC).", "r²SCAN single point with a search for lower states in our DFT code, 4 runs (263 to 264 atoms): 173 to 295 s each on 32 vCPUs (AMD EPYC).", "sketches of the reaction's routes from a model of springs: 5 s on 2 vCPUs (AMD EPYC).", "searches for saddles and their ends with a learned potential, and not DFT (264 atoms): 31 s on one shared H100.", "r²SCAN single point in our DFT code, 5 runs (264 atoms): 80 to 110 s each on 16 vCPUs (AMD EPYC, Intel Xeon).", "r²SCAN relaxation of a reaction's end in our DFT code, 10 runs (264 atoms): 176 to 494 s each on 16 vCPUs (AMD EPYC, Intel Xeon).", "search of the reaction's routes with the learned potential PET-MAD (264 atoms): 784 s on 16 vCPUs (AMD EPYC).", "r²SCAN elastic band in our DFT code (264 atoms): 1,815 s on 32 vCPUs (AMD EPYC).", "HSE06 relaxation in our DFT code (263 atoms): 42 s on one H200.", "HSE06 single point with a search for lower states in our DFT code (263 atoms): 1,211 s on 32 vCPUs (AMD EPYC).", "HSE06 relaxation of a reaction's end in our DFT code, 2 runs (264 atoms): 23 to 31 s each on one H200.", "HSE06 elastic band in our DFT code (264 atoms): 184 s on one H200.", "HSE06 single point with a search for lower states in our DFT code, 2 runs (264 atoms): 62 to 65 s each on one H200.", "HSE06 single point with a search for lower states in our DFT code (264 atoms): 63 s on one H100.", "HISS single point with a search for lower states in our DFT code, 3 runs (264 atoms): 91 to 95 s each on one H200.", "HISS single point with a search for lower states in our DFT code (263 atoms): 1,617 s on 32 vCPUs (AMD EPYC).", "r²SCAN displacements of hydrogen in our DFT code, 3 runs (264 atoms): 332 to 417 s each on 16 vCPUs (AMD EPYC)."]}